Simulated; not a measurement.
{"formula": "YInSeS", "space_group": "R3m", "property": "band gap", "method": {"name": "HSE06, without phonons or spin–orbit coupling, but for the values that name the coupling", "program": "dft", "known_error": "In our tests on 150 semiconductors to which it gave 1 to 4 eV, HSE06 missed the measured gap by 0.3 eV on average, and was up to about 1 eV too narrow in ionic ones."}, "notes": ["Coordinates of k are in the reciprocal axes of the conventional cell."], "values": {"band_gap_eV": 1.42, "gap_type": "indirect", "valence_top_at": "zone-boundary point k = (0, 0, 1.5)", "conduction_bottom_at": "zone-boundary point k = (0, 0.5, 1)", "least_direct_gap_eV": 2.62, "least_direct_gap_at": "zone-boundary point k = (0, 0.5, 1)", "band_gap_with_spin_orbit_eV": 1.4}, "structure": {"cell": {"a": 4.032, "c": 23.088}, "sites": [["Y", "3a", 0, 0, 0], ["In", "3a", 0, 0, 0.169], ["Se", "3a", 0, 0, 0.591], ["S", "3a", 0, 0, 0.3925]], "relaxed_in": "r²SCAN+rVV10", "starting_structure": "a calculated one from the Alexandria database"}, "ground_state": {"method": "r²SCAN+rVV10", "program": "dft", "energy_above_hull_meV_per_atom": 86, "band_gap_eV": 1.09, "magnetic_order": "none"}, "notes_on_the_results": {"notes": ["The gap with spin–orbit coupling is HSE06's, less the 0.02 eV that the coupling takes from the gap in r²SCAN on this structure."]}, "run_times": {"this_property": ["HSE06 single point with band energies (4 atoms, 196 k-points, bands at 3 k-points): 20 s on 16 vCPUs (AMD EPYC).", "r²SCAN single point, 2 runs (4 atoms): 4 s (100 k-points) and 9 s (392 k-points) on 4 vCPUs (AMD EPYC).", "r²SCAN single point with band energies, 2 runs (4 atoms, 100 k-points): 7 s (bands at 26 k-points) and 8 s (bands at 68 k-points) on 4 vCPUs (AMD EPYC).", "r²SCAN+SOC single point with band energies (4 atoms, 100 k-points, with a search for the band edges over many further k-points): 12 s on 16 vCPUs (AMD EPYC).", "Together these used 10 vCPU-minutes.", "Of these, the runs added for a study of the band edges with spin–orbit coupling (methods run: r²SCAN, r²SCAN+SOC) used 5.1 vCPU-minutes.", "A calculation may also rest on runs that weren't added for it."]}}